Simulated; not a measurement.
{"step": "CH3CH* + O* → CH3C* + OH*", "face": "Co(0001)", "about": "Part of a network of reactions for the thermal atomic layer deposition of Co on itself. The slab was cut from the crystal at rev-vdW-DF2's lattice (a = 2.478, c = 4.003 Å), and is 6.0 Å thick, with its lowest 50% of atoms held. It's a magnet in rev-vdW-DF2, with up to 1.7 μB on an atom, and the learned potentials that proposed its structures take no spin. In rev-vdW-DF2's tests of this slab with Cl, CO and an adatom, a finer k-mesh than the energies' moved an energy of adsorption by up to 0.02 eV (1.2%), a wider cell (where the site was the same) by 0.01 eV (0.7%), and more held layers by 0.02 eV (0.9%), where the percentages are of those energies' mean size. r²SCAN+rVV10 makes the clean slab a stronger magnet than rev-vdW-DF2 does (1.80 μB an atom against 1.67), and can stand apart on it: counted from CH₄ and H₂, it puts a C atom 0.67 eV higher, against at most 0.13 on the pure metals without spin.", "method": "Plane-wave PAW DFT in our DFT code. rev-vdW-DF2 made the structures and vibrations, from starts that learned potentials proposed, and r²SCAN+rVV10, optB88-vdW and RPBE are single points on those structures. optB88-vdW is close kin to rev-vdW-DF2, so their agreement shows little, and RPBE has no dispersion, so it binds large fragments too weakly. A star marks what is adsorbed. Each fragment is alone in its cell on a clean face, where a film that grows is crowded and rough. Energies are electronic, with no zero-point energy unless they say so. The slab is Co64, with its lowest 32 atoms held, in a cell of 0.85 nm² by 22.5 Å, with a dipole correction. Its k-mesh is 2×2 shifted for structures and 3×3 shifted for energies, which are extrapolated from a Gaussian smearing of 0.2 eV. Each energy had a search for lower electronic states. rev-vdW-DF2's also tested for a magnet, and the other methods have spin only where it found one. Wavenumbers are with the slab held still, so by the reduced mass the stretch of a bond to one of its atoms is too low, by up to about half where that atom is much the lighter. Reactants and products are each at their lowest found, and apart, from runs that aren't among those timed here. Atoms count as bonded within 1.22 times the sum of their covalent radii plus 0.1 Å, and hollows of different stacking aren't told apart.", "search": "The learned potential PET-MAD began 36 scans and 80 guesses with the bonds half made, and refined the lowest, which it also tried at 24 other places. Another learned potential climbed from 32 copies of the lowest tops. DFT tried 3 of the lowest paths, and a lower one may exist. Moves between sites and conformers are taken to be faster than the step. One calculator jumped between all these structures, which is the likely cause of any warning on its trajectory's energy.", "known_errors": ["Against 15 barriers of small molecules on Ru, Rh, Ir and NiAl, derived from measurements (three are those of functionals that match molecular beams, one of them RPBE), the mean absolute error was 0.41 eV (46% of the mean size) in rev-vdW-DF2, 0.50 (55%) in r²SCAN+rVV10, 0.35 (39%) in optB88-vdW and 0.16 (18%) in RPBE. On average rev-vdW-DF2 put the 7 from the gas 0.56 eV (77%) too low, the 5 splittings on the surface 0.29 eV (31%) too low and the 3 recombinations 0.28 eV (22%) too high. In rev-vdW-DF2, 29 differences between them of over 0.2 eV (0.87 on average) were 58% off, and 86% had the right sign. So rev-vdW-DF2 missed our pass mark (0.2 eV and 25%, with differences under 50% off and 85% right in sign). RPBE met it. Trends between faces are barely tested. No measured case had a halogen, a precursor or a large ligand, or was on Mo or a silicide.", "A random 162 steps were searched again on PET-MAD alone, about three times as hard and from another seed. In rev-vdW-DF2 its top was over 0.1 eV lower (about 14% of a typical barrier) in 24, and that much higher in 11. Only 10 of the lower ones were converged saddles that lead to the products, and those were at most 0.5 eV lower.", "As a test of the program alone, VASP made r²SCAN+rVV10 single points on the same structures for 1099 steps of smaller fragments without spin. Its barriers differed from our DFT code's by a mean 0.004 eV (0.6% of their mean size), and by at most 0.03."], "outcome": "The top is a saddle that was converged on DFT's forces, with a negative curvature along its mode. DFT relaxations from its two sides gave the structures before and after it. Those could stop at 0.05 eV/Å, so either may be a shelf and no true minimum.", "top_above_the_reactants_eV": {"rev-vdW-DF2": 1.06, "r²SCAN+rVV10": 1.1, "optB88-vdW": 1.09, "RPBE": 1.13, "range": "0.07 eV, 6% of their mean size (0.04 eV without RPBE)"}, "reaction_energy_eV": {"rev-vdW-DF2": -0.28, "r²SCAN+rVV10": -0.36, "optB88-vdW": -0.3, "RPBE": -0.29, "range": "0.08 eV, 26% of their mean size (0.08 eV without RPBE)", "signs": "agree"}, "rates": {"about": "By transition-state theory, at kT/h over the highest in free energy of the top and the two sides, with no tunnelling, diffusion or count of equivalent paths. Where two fragments meet, a constant is per site, and is to be multiplied by both coverages. The adsorbate's atoms vibrate harmonically on a rigid slab, with imaginary modes and those under 50 cm⁻¹ raised to that, which understates the entropy of what is loosely bound.", "°C": [200, 300, 400], "forward": {"rev-vdW-DF2_zero_point_change_to_the_top_eV": -0.11, "rev-vdW-DF2_prefactor_over_the_top_at_300_°C_per_s": "1.3e+13", "log10_rate_constant_per_s": {"rev-vdW-DF2": [2.9, 4.8, 6.1], "r²SCAN+rVV10": [2.5, 4.5, 5.8], "optB88-vdW": [2.6, 4.5, 5.9], "RPBE": [2.1, 4.1, 5.5], "range": [0.8, 0.7, 0.6], "range_without_RPBE": [0.4, 0.3, 0.3]}}, "backward": {"rev-vdW-DF2_zero_point_change_to_the_top_eV": -0.13, "rev-vdW-DF2_prefactor_over_the_top_at_300_°C_per_s": "3.5e+12", "log10_rate_constant_per_s": {"rev-vdW-DF2": [-0.4, 1.9, 3.5], "r²SCAN+rVV10": [-1.6, 0.9, 2.7], "optB88-vdW": [-0.8, 1.5, 3.2], "RPBE": [-1.3, 1.1, 2.9], "range": [1.2, 1.0, 0.8], "range_without_RPBE": [1.2, 1.0, 0.8]}}}, "in_rev-vdW-DF2": {"apart": {"CH3CH*": "C to 3 Co; H to 1 Co", "O*": "O to 3 Co", "CH3C*": "C to 3 Co", "OH*": "O to 3 Co"}, "along_the_path": {"before": {"eV_against_the_top_on_the_structures_mesh": -0.74, "parting_C1–H2_Å": 1.14, "forming_H2–O7_Å": 2.37, "bonded": "C to 3 Co; H to 1 Co; O to 3 Co"}, "top": {"eV_against_the_top_on_the_structures_mesh": 0.0, "parting_C1–H2_Å": 1.96, "forming_H2–O7_Å": 1.47, "bonded": "C to 3 Co; H to 1 Co; O to 3 Co"}, "after": {"eV_against_the_top_on_the_structures_mesh": -1.12, "parting_C1–H2_Å": 3.27, "forming_H2–O7_Å": 0.97, "bonded": "C to 3 Co; O to 3 Co"}}, "at_the_top": {"bonds_to_the_slab_Å": {"C1–Co(s)": [1.87, 1.87, 1.89], "H2–Co(s)": [1.49], "O7–Co(s)": [1.86, 1.86, 1.99]}, "own_bonds_Å": {"C1–C3": 1.5, "C3–H4": 1.1, "C3–H5": 1.1, "C3–H6": 1.1}, "bader_charge_e": -1.09, "bader_charges_e": {"C1": -0.48, "H2": 0.18, "C3": 0.03, "H4": 0.03, "H5": 0.03, "H6": 0.03, "O7": -0.9}, "work_function_eV": {"clean": 5.21, "with_it": 4.72}, "d_band_centre_of_the_bonded_atoms_when_clean_eV": -1.39, "moment_of_the_cell_μB": {"clean": 106.89, "with_it": 104.35}, "largest_move_of_a_slab_atom_Å": 0.31, "wavenumbers_cm-1": "1001i 126 140 169 243 278 365 366 374 407 480 939 966 1102 1329 1398 1400 1903 2910 2968 2984", "structure_Å": "C1 0.00 0.00 1.34; H2 -1.66 0.95 1.76; C3 0.28 -0.16 2.80; H4 1.22 -0.71 2.96; H5 0.37 0.82 3.29; H6 -0.53 -0.72 3.30; O7 -2.86 1.65 1.29; Co(s) -0.18 -1.33 0.04; Co(s) -1.37 0.79 0.30; Co(s) 1.06 0.83 0.04; Co(s) -3.96 0.79 0.05; Co(s) -2.66 3.03 0.05"}}, "doubts": ["Some of these results are doubtful; see the notes after them."], "notes_on_the_results": {"doubts": ["The top changes the cell's moment by -2.5 μB in rev-vdW-DF2, but by -0.5 in r²SCAN+rVV10, so their magnetic states may differ."]}, "run_times": ["a search for a fragment's poses with the learned potential PET-MAD (70 atoms): 196 s on 16 vCPUs (AMD EPYC).", "a search for a step's saddles with the learned potential PET-MAD (71 atoms): 4,360 s on 16 vCPUs (AMD EPYC).", "rev-vdW-DF2 search for a saddle and its ends in our DFT code, with the learned potential PET-MAD choosing the steps, 2 runs (71 atoms): 608 to 1,863 s each on 16 vCPUs (AMD EPYC, Intel Xeon).", "rev-vdW-DF2 relaxation of a slab in our DFT code (64 atoms): 82 s on 16 vCPUs (Intel Xeon).", "rev-vdW-DF2 single point on a slab in our DFT code, with a search for lower electronic states, 3 runs (64 to 71 atoms): 138 to 463 s each on 16 vCPUs (Intel Xeon).", "r²SCAN+rVV10 single point on a slab in our DFT code, with a search for lower electronic states, 2 runs (64 to 71 atoms): 241 to 325 s each on 16 vCPUs (AMD EPYC).", "optB88-vdW single point on a slab in our DFT code, with a search for lower electronic states, 2 runs (64 to 71 atoms): 172 to 277 s each on 16 vCPUs (AMD EPYC, Intel Xeon).", "RPBE single point on a slab in our DFT code, with a search for lower electronic states, 2 runs (64 to 71 atoms): 124 to 163 s each on 16 vCPUs (AMD EPYC).", "searches for saddles and their ends with a learned potential, and not DFT (71 atoms): 19 s on one shared H100.", "rev-vdW-DF2 force constants of an adsorbate by finite differences in our DFT code, 2 runs (71 atoms): 448 to 484 s each on 16 vCPUs (AMD EPYC)."]}